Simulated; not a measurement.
{"formula": "Al2Sn(BO3)2F2", "space_group": "I4_1/amd", "property": "spin–orbit splittings at the band edges", "method": {"name": "r²SCAN with spin–orbit coupling", "program": "dft", "known_error": "In our tests on 11 semiconductors with no atom heavier than tellurium, r²SCAN's split-off energies were typically 5% under the measured ones (in Carrier and Wei, arXiv:cond-mat/0403409), while its gaps are usually too narrow, and its spin splittings have had only one test against measurement (Sakano et al., arXiv:1205.3005)."}, "notes": ["The bands, and so the gap, were made self-consistent with spin–orbit coupling, with no atom moved.", "The crystal has an inversion, which with time reversal keeps every level twofold, so no band's spins are split.", "Coordinates of k are in the reciprocal axes of the conventional cell.", "The remaining notes are on the crystal's structure and ground state.", "The gap in r²SCAN is typically 20 to 30% too narrow, by our tests."], "values": {"r²SCAN_gap_without_the_coupling_eV": 4.69, "r²SCAN_gap_with_the_coupling_eV": 4.67, "valence_top_at": "Γ", "conduction_bottom_at": "zone-boundary point k = (1, 0, 0)", "valence_spin_splitting_meV": 0, "valence_spin_splitting_coefficient_α_eV_Å": 0, "conduction_spin_splitting_meV": 0, "conduction_spin_splitting_coefficient_α_eV_Å": 0}, "structure": {"origin_choice": 2, "cell": {"a": 11.868, "c": 10.301}, "sites": [["Al", "16f", 0.1229, 0, 0], ["Sn", "8e", 0, 0.25, 0.1565], ["B", "16h", 0, 0.0851, 0.7761], ["O", "16h", 0, 0.0138, 0.8801], ["O", "32i", 0.0957, 0.1276, 0.72], ["F", "16g", 0.2294, 0.4794, 0.875]], "relaxed_in": "r²SCAN", "starting_structure": "a measured one from the Crystallography Open Database"}, "ground_state": {"method": "r²SCAN", "program": "dft", "energy_above_hull_meV_per_atom": 0, "magnetic_order": "none"}, "notes_on_the_results": {"notes": ["Without the coupling, neither edge is a threefold level that lies clear of the other bands, so no split-off energy is given."]}, "run_times": {"this_property": ["r²SCAN+SOC single point with band energies (52 atoms, 3×3×3 k-mesh, with a search for the band edges over many further k-points): 33 s on 16 vCPUs (AMD EPYC)."]}}